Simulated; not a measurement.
{"formula": "Ba6Sr2Pt", "space_group": "Fm-3m", "property": "electric field gradients and quadrupole couplings", "method": {"name": "r²SCAN", "program": "dft", "known_error": "In our tests on 74 crystals, none a known magnet or with a U, 83 quadrupole couplings lay typically 10% from the measured ones, but small ones can be far off, and in four salts with nearly degenerate d orbitals Fe's Mössbauer splittings were mostly 1.6 to 3 times too large."}, "notes": ["The gradients are for atoms at rest. Vzz is the tensor's principal value of largest size. A coupling is the size of eQVzz/h, for the isotope's tabulated quadrupole moment Q (Stone, IAEA, INDC(NDS)-0833, 2021).", "Spin–orbit coupling is left out, which can move the gradients at and beside Pt. In our tests it moved some heavy elements' by next to nothing, and Bi's in Bi₂Se₃ by over half.", "The gradients are those of the magnetic state, whose order, uneven filling of the orbitals or slight distortion can give a site a gradient or an asymmetry that the structure's symmetry forbids. Where it makes a site's atoms differ, the largest is given. An NQR line leaves out the hyperfine field of that order, which would split it.", "The remaining notes are on the crystal's structure and ground state.", "r²SCAN can give a metal moments that are too large, or that the real one lacks, and can choose the wrong order."], "caution": "The crystal's structure or ground state is in some doubt; see the notes after the results.", "structure": {"cell": {"a": 12.814}, "sites": [["Ba", "24e", 0.2433, 0, 0], ["Sr", "8c", 0.25, 0.25, 0.25], ["Pt", "4a", 0, 0, 0]], "relaxed_in": "r²SCAN", "starting_structure": "a calculated one from the Alexandria database"}, "values": {"sites": {"Ba": {"Vzz_1e21_V_per_m2": -2.8, "asymmetry": 0.0, "Vzz_axis": "along ⟨100⟩ (towards a neighbouring Pt)", "isotope": "137Ba", "quadrupole_coupling_size_MHz": 16.0, "highest_NQR_line_MHz": 8.0}, "Sr": {"Vzz_1e21_V_per_m2": 0.0}, "Pt": {"Vzz_1e21_V_per_m2": 0.0}}}, "ground_state": {"method": "r²SCAN", "program": "dft", "energy_above_hull_meV_per_atom": 9, "magnetic_order": "ferromagnetic", "kind_of_order_is_decided_in_this_method": false}, "notes_on_the_results": {"notes": ["Among the atoms of Ba, Vzz lies along 3 different directions.", "The remaining notes are on the crystal's structure and ground state.", "The magnetic order is undecided, since no order with opposed spins was tried."]}, "run_times": {"this_property": ["r²SCAN single point with electric field gradients, 2 runs (9 atoms, spin-polarised): 36 s (7×7×7 k-mesh) and 43 s (9×9×9 k-mesh) on 16 vCPUs (AMD EPYC)."]}}